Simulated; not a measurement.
{"formula": "Ba2TiSe2S2", "space_group": "I4/mmm", "property": "electronic permittivity and Born charges", "method": {"name": "HSE06 perturbation theory, with the ions held, on the structure from r²SCAN+rVV10", "program": "dft", "known_error": "In our tests of HSE06 on 19 crystals without moments, the electronic permittivity was typically 2% from the measured one, and at worst 35% too low."}, "notes": ["The indices and the reflectance, at normal incidence, hold well below the gap and above the vibrations, and the polarisability is by Clausius and Mossotti's relation. A single permittivity is a mean over directions, and the single index and the reflectance follow from the mean electronic permittivity. The principal indices are listed lowest first, and the birefringence is their spread.", "Tensors have x along a and y in the plane of a and b, and a Born tensor is that of the atom at its site's listed position, with a row for each direction of the field."], "caution": "Some of these results are doubtful; see the notes after them.", "structure": {"cell": {"a": 4.782, "c": 16.252}, "sites": [["Ba", "4e", 0, 0, 0.3616], ["Ti", "2a", 0, 0, 0], ["Se", "4e", 0, 0, 0.1615], ["S", "4c", 0, 0.5, 0]], "relaxed_in": "r²SCAN+rVV10", "starting_structure": "a guess, made by putting other elements into another crystal's structure, and relaxing or resizing it with learned potentials"}, "values": {"electronic_permittivity": 8.76, "refractive_index": 2.96, "principal_refractive_indices": [2.728, 3.068, 3.068], "birefringence": 0.34, "reflectance_below_the_gap": 0.245, "electronic_polarisability_Å3_per_formula_unit": 32.0, "electronic_permittivity_tensor": [[9.41, 0, 0], [0, 9.41, 0], [0, 0, 7.44]], "born_charges_e": [{"site": "Ba", "mean": 2.67, "tensor": [[2.6, 0, 0], [0, 2.6, 0], [0, 0, 2.79]]}, {"site": "Ti", "mean": 8.44, "tensor": [[10.06, 0, 0], [0, 10.06, 0], [0, 0, 5.2]]}, {"site": "Se", "mean": -3.02, "tensor": [[-2.52, 0, 0], [0, -2.52, 0], [0, 0, -4.01]]}, {"site": "S", "mean": -3.87, "tensor": [[-2.33, 0, 0], [0, -7.89, 0], [0, 0, -1.38]]}]}, "ground_state": {"method": "r²SCAN+rVV10", "program": "dft", "energy_above_hull_meV_per_atom": 0, "magnetic_order": "none"}, "notes_on_the_results": {"notes": ["Where the gap without exact exchange is narrow or closed, as it is here, HSE06's electronic permittivity can be far off.", "The structure's stability wasn't tested in HSE06. In r²SCAN+rVV10 a vibration at Γ is imaginary, at 119i cm⁻¹.", "The remaining notes are on the crystal's structure and ground state.", "In r²SCAN+rVV10, a gap as narrow as this crystal's is often half the real one, or less."]}, "run_times": {"this_property": ["HSE06 single point (7 atoms, 75 k-points): 9 s on 16 vCPUs (AMD EPYC).", "HSE06 DFPT permittivity and Born charges with their ground state (7 atoms, 75 k-points, 1,008-point k-mesh for the field's response in a reduced basis, 2,560-point k-mesh for the sum of the electric susceptibility, 3×3×3 k-mesh for the exact exchange in that response): 31 min on 32 vCPUs (Intel Xeon).", "Together these used 17 vCPU-hours."]}}